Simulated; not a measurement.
{"formula": "Cu4O3", "space_group": "I4_1/amd", "property": "relaxed structure and ground state", "method": {"name": "PBEsol", "program": "dft", "in_general": "The crystal is relaxed with density functional theory in a plane-wave PAW code, using PBEsol, a GGA functional, with spin. DFT starts from a learned potential's guess (PET-MAD or PET-OMat) where that lies near the starting structure, and from the starting structure too where the guess goes far. A few collinear magnetic orders are tried wherever a moment survives, and the relaxation keeps the starting symmetry unless such an order lowers it. All this is at 0 K, for perfectly ordered crystals, without zero-point energy, spin–orbit coupling, a Hubbard U or long-range dispersion forces.", "caveats": ["The ground state's runs didn't search the filling of the open d or f shell, so a state of lower energy, perhaps with a gap, may have been missed."]}, "values": {"volume_Å3_per_atom": 11.72, "density_g_per_cm3": 6.12, "formation_energy_eV_per_atom": -0.499, "band_gap_eV": 0.0, "magnetic_order": "antiferromagnetic", "net_spin_moment_μB_per_formula_unit": 0.0, "largest_atomic_spin_moment_μB": 0.38}, "structure": {"origin_choice": 2, "cell": {"a": 5.8, "c": 9.755}, "sites": [["Cu", "8c", 0, 0, 0], ["Cu", "8d", 0, 0, 0.5], ["O", "4a", 0, 0.75, 0.125], ["O", "8e", 0, 0.25, 0.1372]], "relaxed_in": "PBEsol", "starting_structure": "a measured one from the Crystallography Open Database", "before_relaxation": {"space_group": "I4_1/amd", "origin_choice": 2, "cell": {"a": 5.837, "c": 9.932}, "sites": [["Cu", "8c", 0, 0, 0], ["Cu", "8d", 0, 0, 0.5], ["O", "4a", 0, 0.75, 0.125], ["O", "8e", 0, 0.25, 0.1327]]}}, "measured": ["Measured at an unlisted temperature: a = 5.837 Å and c = 9.932 Å (O’Keeffe and Bovin, American Mineralogist 63, 180, 1978; COD 9000603). The relaxed volume is 3.0% smaller. In the measured cell, the relaxed fractional coordinates put every atom within 0.05 Å of its measured place."], "notes_on_the_results": {"notes": ["Relaxed Cu₄O₃: space group I4_1/amd, 14 atoms in the primitive cell, 11.72 Å³ per atom, 6.12 g/cm³", "Neighbours: Cu1 has 4 O (2 at 1.89 and 2 at 1.97 Å) and 4 Cu at 2.90 Å [CuO₄ square, angles 83 to 97°]. Cu2 has 2 O at 1.82 Å (180° apart) and 4 Cu at 2.90 Å. O1 has 4 Cu at 1.89 Å. O2 has 4 Cu (2 at 1.82 and 2 at 1.97 Å).", "Formation energy: −0.499 eV per atom, from fcc Cu (space group Fm-3m) and O₂ molecules.", "Magnetism: antiferromagnetic, with no net moment. Spins are opposed in half of the Cu1–Cu1 pairs at 2.90 Å and in 3/4 at 3.19 Å. The moments within atomic spheres, whose radii are about 0.4 of each atom's shortest bond and so grow with it, are Cu1 ±0.38; O2 ±0.11 and 0.00 μB. DFT often gives a metal weak moments that the real one lacks, so these may not be real.", "This is the lowest state found from nine collinear starts. On the structure relaxed from parallel spins, rougher runs with fewer k-points give the states these energies in meV per magnetic atom, by the share of Cu1–Cu1 pairs that are opposed: this order (half at 2.91 Å, 3/4 at 3.18 Å and half at 5.66 Å), −3.4; parallel (0.3 μB on Cu), 0; half at 2.91 Å, 1/4 at 3.18 Å and half at 5.66 Å, +0.3; all at 2.91 Å, half at 3.18 Å and all at 5.66 Å, +1.0. With each relaxed and with the full k-points, this state lies 7.3 meV per magnetic atom below parallel spins. The list leaves out further states, from +2.2 up. The atoms that count as magnetic here are half of the Cu.", "This order strains the crystal by up to 0.4% and shifts atoms by up to 0.03 Å, which is averaged out in the structure above.", "Band gap (PBEsol): none, as the valence and conduction bands overlap, by at least 0.04 eV. The density of states at the Fermi level, averaged over about 0.1 eV, is 0.17 per eV per atom."]}, "run_times": {"this_calculation": ["PBEsol single point, 10 runs: from 6 s (14 atoms, 200 k-points, light settings) to 40 s (28 atoms, 100 k-points, spin-polarised, light settings) on 4 vCPUs (AMD EPYC), summing to 3.3 min.", "PBEsol single point, 5 runs (28 atoms, spin-polarised): from 16 s (108 k-points, light settings) to 69 s (300 k-points) on 16 vCPUs, summing to 3.0 min.", "PBEsol relaxation, 3 runs (spin-polarised): from 9 s (14 atoms, 245 k-points, 5 steps) to 1.9 min (28 atoms, 300 k-points, 4 steps) on 16 vCPUs (Intel Xeon), summing to 2.8 min.", "PBEsol single point with band energies, 3 runs (28 atoms, 300 k-points, spin-polarised): from 55 s (bands at 8 k-points) to 93 s (bands at 139 k-points) on 16 vCPUs, summing to 4.0 min.", "Together these used 2.8 vCPU-hours."]}}